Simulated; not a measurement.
{"material": "amorphous SiO₂/largely crystalline HfO₂ with an oxide layer of Tb, at 10.9×10¹⁴ cations/cm²", "family": "thinner and thicker dipole layers between amorphous silica and largely crystalline hafnia", "design": {"dopant": "Tb", "codopant": null, "share": 50, "cations": 12}, "added_cations_1e14_per_cm2": {"Tb": 10.88}, "method": "Learned potentials made this structure. NEP89 quenched the two films, and PET-MAD relaxed them, and then, with every mass set to 25 u, melted the middle of the stack at 5000 K, held it at 3200 K for 4.5 ps, cooled it to 1400 K in 9 ps and then to 100 K, and relaxed it. r²SCAN in our DFT code at 500 eV (PAW, Γ point, dipole correction) then relaxed it for up to 12 steps, towards 0.12 eV/Å. Atoms tagged 0 stayed where the potentials put them, and those tagged 2 moved as one body. The undoped stacks' and crystalline oxides' values were calculated beforehand in our DFT code, with the same PAW files. A threshold shift is the vacuum step of a blank, which is the same stack with a layer of HfO₂, less this stack's. The learned potential is poor for open 4f shells, so it melted Y in place of Tb, and only the DFT relaxation tells the two apart. There Tb is trivalent, with its 4f electrons held in the core, so their levels are left out of the gap. The blank's layer has as many cations as this one. What HSE06 adds to the blank is taken from a blank with eight. No cell was tested for whether bonds still join the silica to the hafnia.", "check_against_measurements": "At this dose the method failed its check. With La, Al and Y, mean shifts from the blank were 0.37 V off, where predicting no shift gives 0.29, though the three came out in the measured order. From the stack with no layer, which wasn't the check's zero, they were 0.20 V off. The measured values were interpolated or scaled from other doses, and the other elements and quantities are unchecked at this one. No measured shift was compared for Tb.", "limits": "There is no silicon channel, gate metal or fixed charge, and the layer was put at the interface by hand. The potentials have no explicit long-range electrostatics. PET-MAD's energies favour large dipoles more than r²SCAN's do, so it probably exaggerates differences between layers. The slab's free faces can set its gap. The melt's height is fixed by an assumed volume for each oxide, which the added thickness mostly repeats.", "note": "This is one small glass. Its step scatters from glass to glass by 0.6 to 1.2 V, depending on the layer, so only the mean of many is a prediction. A state's shares are as our DFT code divides it among the atoms, and another division would give other shares.", "caution": "Some of these results are doubtful; see the notes after them.", "zero_of_the_shifts": "The blank only adds HfO₂ to HfO₂, which should shift nothing, yet its vacuum step lies 0.41 ± 0.05 V from that of the stack with no layer, for an unknown cause. So the zero of these shifts is unsure by about that much, and those from the blank were mostly more negative than the measured ones.", "threshold_shift_of_all_cells_V": {"mean": -0.633, "standard_error": 0.089, "cells": 128, "mean_from_the_stack_with_no_layer": -0.223}, "r2SCAN": {"vacuum_step_hafnia_less_silica_eV": -0.595, "slab_gap_eV": 4.068, "highest_filled_state_shares": {"Si": 0.01, "O": 0.95, "Hf": 0.02, "Tb": 0.02}, "lowest_empty_state_shares": {"Si": 0.21, "O": 0.66, "Hf": 0.01, "Tb": 0.13}, "threshold_shift_V": -0.834, "largest_force_left_eV_per_angstrom": 0.109, "dopants": {"Tb": {"effective_coordination_number": 5.21, "oxygen_bond_angstrom": 2.278, "share_of_its_oxygens_on_Si": 0.5, "share_of_its_oxygens_on_Hf": 0.48}}, "Si_O_Si_bridges": 39, "oxygens_on_one_Si": 19, "O_O_bonds": 0}, "structure_from_the_learned_potentials": {"cell_angstrom": [10.5, 10.5, 31.0], "elements": "Si Si O O O Si O Si Si O O Si O O Si O O O O O O Si O O Si Si Si Si O O O Si O O O O Si O Si O O O O O Si O O O Si O O Si O Si O O Si O O O Si O Si O O O O O Si O Si O O O O Hf O Hf O Hf O O Hf O Hf Hf O O Hf O O O Hf O Hf O Hf O O O Hf O Hf O Hf Hf O Hf O O O O O O O O O O O O Hf O O O O Hf Hf O O Hf O O O Hf Hf Hf O Hf O O Hf O O O O O Tb O O Tb O O O Tb O Tb O O O O O O Tb O Tb Tb O O Tb O Tb Tb Tb Tb", "tags": "011011000100011110110110101111011001110111111100100100111010000011000100212111112222122221121212211111221112212111212121221212121222212221112211111111111111111111111111111111", "positions_angstrom": [[5.265, 9.789, 6.404], [7.547, 5.821, 9.468], [3.023, 3.29, 12.877], [4.364, 3.748, 6.809], [8.559, 5.235, 10.593], [9.552, 2.607, 12.642], [2.082, 4.79, 7.46], [4.171, 7.804, 8.418], [0.012, 1.104, 7.131], [3.706, 9.657, 12.157], [4.382, 6.175, 8.137], [0.307, 8.926, 6.14], [2.952, 1.602, 7.614], [7.266, 3.675, 15.671], [7.694, 8.139, 11.28], [7.058, 9.645, 19.996], [8.996, 7.764, 12.286], [5.263, 8.869, 7.782], [9.914, 3.136, 11.171], [8.886, 1.118, 12.368], [6.665, 4.502, 8.93], [2.999, 9.516, 10.76], [1.805, 2.924, 9.362], [0.81, 10.486, 6.243], [7.277, 0.828, 11.817], [8.231, 9.89, 6.377], [1.057, 9.13, 15.342], [6.736, 7.336, 13.997], [4.28, 9.551, 20.213], [0.46, 2.461, 13.431], [0.596, 0.721, 8.629], [4.4, 4.137, 12.546], [8.41, 3.53, 13.345], [3.448, 6.298, 5.768], [4.139, 8.991, 5.478], [7.662, 9.855, 11.138], [1.792, 3.295, 13.996], [6.965, 2.112, 10.765], [2.056, 1.378, 8.947], [1.523, 8.857, 10.892], [9.163, 8.298, 9.981], [0.722, 7.544, 15.802], [6.852, 7.07, 10.291], [2.639, 7.777, 18.388], [10.043, 4.605, 10.51], [2.341, 2.597, 15.339], [1.498, 8.148, 5.349], [10.365, 4.466, 8.936], [7.088, 4.134, 14.121], [6.758, 9.815, 5.718], [2.825, 8.132, 7.559], [6.042, 3.228, 9.927], [8.307, 6.558, 8.229], [2.994, 7.885, 5.952], [3.802, 8.208, 9.958], [2.888, 0.422, 9.945], [5.563, 9.756, 19.212], [8.932, 0.849, 6.768], [0.114, 9.311, 14.012], [9.318, 9.075, 5.451], [3.603, 5.219, 7.029], [0.397, 2.699, 7.021], [4.455, 2.186, 7.416], [5.073, 0.924, 6.579], [4.984, 3.873, 11.014], [0.646, 5.476, 11.238], [5.297, 2.321, 8.815], [10.45, 8.149, 7.558], [1.056, 3.74, 8.13], [6.556, 8.059, 12.56], [9.045, 8.014, 8.388], [8.076, 9.159, 7.81], [2.122, 5.741, 25.592], [2.013, 1.974, 21.802], [9.118, 5.741, 25.588], [7.449, 0.539, 21.592], [5.582, 0.025, 22.092], [2.154, 3.417, 20.151], [9.094, 4.564, 21.895], [8.898, 3.169, 20.394], [9.111, 2.932, 25.648], [2.117, 0.491, 25.598], [0.369, 1.783, 25.226], [0.373, 0.529, 23.642], [7.771, 4.61, 17.497], [9.124, 9.62, 24.128], [9.123, 0.492, 25.599], [0.368, 3.255, 23.839], [3.87, 7.031, 25.224], [4.556, 0.763, 15.83], [5.717, 7.024, 21.239], [5.619, 8.181, 25.651], [7.307, 5.877, 21.524], [5.615, 0.49, 25.584], [9.574, 0.938, 17.704], [7.378, 0.524, 23.641], [2.121, 4.368, 24.12], [7.154, 5.74, 13.865], [5.666, 4.483, 21.93], [2.057, 9.86, 21.998], [5.576, 3.489, 19.911], [0.719, 10.095, 16.625], [9.115, 4.366, 24.122], [7.356, 5.777, 23.642], [9.005, 8.748, 20.067], [3.654, 0.675, 21.524], [2.259, 4.674, 21.887], [5.613, 4.371, 24.124], [2.122, 2.933, 25.648], [9.161, 1.77, 21.809], [2.12, 8.183, 25.65], [9.098, 9.751, 21.944], [0.434, 8.063, 20.008], [5.899, 3.554, 17.972], [7.374, 8.501, 23.839], [1.968, 0.291, 19.687], [5.615, 5.739, 25.602], [8.821, 7.093, 21.173], [3.858, 0.522, 23.636], [7.017, 2.247, 20.635], [5.621, 9.612, 24.121], [5.612, 2.931, 25.648], [9.73, 0.144, 19.558], [3.871, 8.498, 23.831], [2.568, 7.279, 21.358], [3.865, 1.782, 25.218], [2.348, 8.822, 20.023], [3.867, 3.245, 23.823], [7.487, 4.761, 19.754], [7.369, 7.03, 25.226], [0.373, 8.501, 23.829], [0.374, 5.778, 23.637], [7.362, 3.251, 23.829], [0.463, 0.818, 21.326], [0.373, 7.035, 25.22], [2.122, 9.619, 24.122], [3.874, 5.774, 23.64], [4.028, 5.985, 21.575], [5.444, 0.736, 18.607], [9.001, 8.027, 18.196], [7.365, 1.785, 25.22], [9.125, 8.181, 25.651], [8.026, 7.835, 14.875], [1.018, 5.165, 19.419], [5.623, 3.695, 13.552], [9.683, 5.232, 17.122], [1.301, 4.087, 16.836], [2.622, 2.963, 18.235], [6.656, 6.224, 17.273], [2.329, 6.684, 11.392], [5.351, 7.77, 14.792], [0.299, 2.583, 20.063], [1.257, 4.77, 14.488], [3.012, 6.757, 14.711], [1.538, 7.189, 13.2], [4.672, 9.98, 14.041], [4.069, 2.389, 20.534], [2.677, 9.114, 15.057], [6.25, 0.69, 13.013], [5.523, 8.568, 18.111], [4.132, 5.062, 19.751], [0.401, 2.128, 16.991], [6.234, 1.66, 16.813], [3.923, 5.691, 12.721], [0.536, 6.168, 21.387], [4.445, 6.459, 17.988], [7.925, 0.163, 16.827], [8.521, 2.64, 18.306], [10.063, 6.839, 13.998], [3.014, 5.701, 16.588], [2.531, 1.111, 16.996], [7.368, 8.365, 16.869], [0.484, 6.965, 17.976], [10.155, 9.532, 11.851]]}, "structure_after_r2SCAN": {"cell_angstrom": [10.5, 10.5, 31.0], "elements": "Si Si O O O Si O Si Si O O Si O O Si O O O O O O Si O O Si Si Si Si O O O Si O O O O Si O Si O O O O O Si O O O Si O O Si O Si O O Si O O O Si O Si O O O O O Si O Si O O O O Hf O Hf O Hf O O Hf O Hf Hf O O Hf O O O Hf O Hf O Hf O O O Hf O Hf O Hf Hf O Hf O O O O O O O O O O O O Hf O O O O Hf Hf O O Hf O O O Hf Hf Hf O Hf O O Hf O O O O O Tb O O Tb O O O Tb O Tb O O O O O O Tb O Tb Tb O O Tb O Tb Tb Tb Tb", "tags": "011011000100011110110110101111011001110111111100100100111010000011000100212111112222122221121212211111221112212111212121221212121222212221112211111111111111111111111111111111", "positions_angstrom": [[5.265, 9.789, 6.404], [7.526, 5.825, 9.456], [2.982, 3.323, 12.621], [4.364, 3.748, 6.809], [8.502, 5.188, 10.579], [9.568, 2.548, 12.506], [2.082, 4.79, 7.46], [4.171, 7.804, 8.418], [0.012, 1.104, 7.131], [3.715, 9.682, 12.111], [4.382, 6.175, 8.137], [0.307, 8.926, 6.14], [2.952, 1.602, 7.614], [7.393, 3.687, 15.439], [7.702, 8.161, 11.238], [7.397, 9.652, 19.728], [9.003, 7.771, 12.232], [5.263, 8.869, 7.782], [9.913, 3.035, 11.013], [8.916, 1.062, 12.258], [6.665, 4.502, 8.93], [3.014, 9.497, 10.725], [1.817, 2.931, 9.354], [0.81, 10.486, 6.243], [7.306, 0.817, 11.727], [8.231, 9.89, 6.377], [1.147, 9.17, 15.122], [6.783, 7.264, 13.89], [4.596, 9.593, 19.974], [0.472, 2.458, 13.296], [0.596, 0.721, 8.629], [4.39, 4.146, 12.429], [8.41, 3.511, 13.114], [3.448, 6.298, 5.768], [4.139, 8.991, 5.478], [7.605, 9.854, 11.018], [1.817, 3.304, 13.805], [6.999, 2.115, 10.703], [2.056, 1.378, 8.947], [1.555, 8.807, 10.76], [9.177, 8.296, 9.959], [0.819, 7.558, 15.465], [6.845, 7.083, 10.262], [2.96, 7.904, 18.048], [9.979, 4.56, 10.5], [2.485, 2.654, 15.103], [1.498, 8.148, 5.349], [10.365, 4.466, 8.936], [7.091, 4.101, 13.908], [6.758, 9.815, 5.718], [2.825, 8.132, 7.559], [6.07, 3.229, 9.893], [8.307, 6.558, 8.229], [2.994, 7.885, 5.952], [3.842, 8.193, 9.95], [2.888, 0.42, 9.932], [5.892, 9.765, 18.984], [8.932, 0.849, 6.768], [0.256, 9.559, 13.836], [9.318, 9.075, 5.451], [3.603, 5.219, 7.029], [0.397, 2.699, 7.021], [4.455, 2.186, 7.416], [5.073, 0.924, 6.579], [5.0, 3.9, 10.926], [0.47, 5.437, 11.389], [5.297, 2.321, 8.815], [10.45, 8.149, 7.558], [1.056, 3.74, 8.13], [6.559, 8.104, 12.519], [9.045, 8.014, 8.388], [8.076, 9.159, 7.81], [2.498, 5.842, 25.265], [2.379, 2.048, 21.466], [9.494, 5.842, 25.262], [7.834, 0.627, 21.264], [5.963, 0.134, 21.764], [2.515, 3.492, 19.87], [9.45, 4.657, 21.567], [9.251, 3.251, 20.071], [9.487, 3.033, 25.321], [2.492, 0.592, 25.271], [0.745, 1.884, 24.899], [0.749, 0.63, 23.316], [8.015, 4.639, 17.227], [9.5, 9.721, 23.802], [9.498, 0.593, 25.273], [0.744, 3.356, 23.513], [4.246, 7.132, 24.898], [4.684, 0.746, 15.689], [6.07, 7.094, 20.892], [5.995, 8.282, 25.325], [7.667, 5.965, 21.205], [5.991, 0.592, 25.258], [9.78, 0.928, 17.405], [7.753, 0.625, 23.315], [2.496, 4.47, 23.794], [7.105, 5.685, 13.594], [6.02, 4.581, 21.622], [2.41, 9.969, 21.652], [5.915, 3.581, 19.665], [0.813, 10.017, 16.488], [9.491, 4.467, 23.796], [7.732, 5.878, 23.316], [9.354, 8.813, 19.786], [4.038, 0.75, 21.222], [2.62, 4.766, 21.586], [5.989, 4.472, 23.798], [2.498, 3.034, 25.322], [9.517, 1.877, 21.516], [2.496, 8.284, 25.324], [9.491, 9.849, 21.642], [0.768, 8.133, 19.692], [6.162, 3.59, 17.732], [7.75, 8.602, 23.513], [2.249, 0.351, 19.267], [5.991, 5.84, 25.276], [9.166, 7.198, 20.925], [4.234, 0.623, 23.31], [7.372, 2.331, 20.334], [5.996, 9.713, 23.794], [5.988, 3.032, 25.322], [9.964, 0.253, 19.293], [4.247, 8.598, 23.505], [2.911, 7.364, 21.019], [4.241, 1.883, 24.892], [2.66, 8.917, 19.691], [4.243, 3.346, 23.497], [7.831, 4.844, 19.441], [7.745, 7.131, 24.9], [0.749, 8.602, 23.503], [0.75, 5.879, 23.311], [7.738, 3.352, 23.503], [0.797, 0.919, 21.021], [0.748, 7.136, 24.894], [2.497, 9.72, 23.796], [4.25, 5.875, 23.314], [4.369, 6.092, 21.257], [5.798, 0.748, 18.398], [9.31, 8.063, 17.942], [7.741, 1.886, 24.894], [9.501, 8.282, 25.325], [8.136, 7.663, 14.702], [1.318, 5.223, 19.092], [5.584, 3.656, 13.452], [9.9, 5.28, 16.812], [1.46, 4.096, 16.652], [2.894, 2.991, 17.964], [6.904, 6.245, 17.026], [2.276, 6.594, 11.221], [5.417, 7.675, 14.735], [0.65, 2.674, 19.77], [1.258, 4.782, 14.271], [3.082, 6.836, 14.522], [1.567, 7.265, 12.988], [4.808, 9.923, 13.949], [4.424, 2.452, 20.224], [2.776, 9.143, 14.89], [6.332, 0.725, 12.966], [5.805, 8.572, 17.898], [4.419, 5.124, 19.454], [0.634, 2.088, 16.73], [6.416, 1.681, 16.549], [3.922, 5.704, 12.588], [0.87, 6.25, 21.07], [4.701, 6.49, 17.655], [8.127, 0.201, 16.51], [8.821, 2.704, 18.017], [10.17, 6.562, 13.765], [3.052, 5.772, 16.39], [2.703, 1.086, 16.839], [7.648, 8.398, 16.664], [0.823, 7.024, 17.66], [10.212, 9.528, 11.769]]}, "notes_on_the_results": {"known_limit": "Where our DFT code holds a lanthanide's 4f shell in the core, it uses pslibrary's PAW files with an added f projector. That projector was set by agreement with VASP, so a repeat in VASP isn't wholly independent. "}, "run_times": ["melt and quench of 2 cells with the learned potential PET-MAD, 64 runs (174 atoms): 2,714 to 5,619 s each on 4 vCPUs (AMD EPYC, Intel Xeon).", "r²SCAN relaxation in our DFT code, 128 runs (174 atoms): 144 to 793 s each on 16 vCPUs (AMD EPYC, Intel Xeon).", "HSE06 single point in our DFT code, 4 runs (174 atoms): 538 to 1,112 s each on 16 vCPUs (AMD EPYC, Intel Xeon)."]}